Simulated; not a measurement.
{"formula": "Li4CuTaO6", "space_group": "C2", "property": "effective masses", "method": {"name": "r²SCAN without spin–orbit coupling or phonons, as the bare bands' conductivity masses, averaged over each edge's carriers at 300 K", "program": "The DFT code and BoltzTraP2 26.3.1"}, "notes": ["A carrier's mass is the harmonic mean over directions.", "The distance to the next band is the least at one k-point, among the states within 0.1 eV of the edge.", "The moments are held in their order, which a real crystal may have lost at 300 K. Another order, even of nearly the same energy, can halve or double a heavy mass.", "Values are capped at 50 mₑ. A heavier mass is only rough, and the interpolation's noise can make it far too light.", "The remaining notes are on the crystal's structure and ground state.", "r²SCAN can choose the wrong magnetic order, or give one to a crystal that really has none."], "caution": "Some of these results are doubtful; see the notes after them.", "structure": {"cell": {"a": 5.085, "b": 8.821, "c": 5.104, "beta": 109.14}, "sites": [["Li", "2a", 0, 0, 0], ["Li", "2a", 0, 0.3141, 0], ["Li", "2a", 0, 0.6335, 0], ["Li", "2b", 0, 0.479, 0.5], ["Cu", "2b", 0, 0.1466, 0.5], ["Ta", "2b", 0, 0.8134, 0.5], ["O", "4c", 0.2254, 0.978, 0.7361], ["O", "4c", 0.2468, 0.8034, 0.2691], ["O", "4c", 0.2494, 0.1561, 0.2676]], "relaxed_in": "r²SCAN", "starting_structure": "a calculated one from the Open Quantum Materials Database"}, "values": {"electron_mass_mₑ": 15, "electron_masses_by_direction_mₑ": {"along b": 9.7, "at 2° from a": 11, "at 2° from the normal to the ab plane": "over 50"}, "electron_density_of_states_mass_mₑ": 22, "effective_density_of_conduction_states_at_300_K_per_cm3": 2.5e+21, "distance_to_the_next_conduction_band_of_its_spin_eV": 0.0, "hole_mass_mₑ": 11, "hole_masses_by_direction_mₑ": {"at 6° from a": 7.6, "along b": 8.6, "at 6° from the normal to the ab plane": 28}, "hole_density_of_states_mass_mₑ": 20, "effective_density_of_valence_states_at_300_K_per_cm3": 2.3e+21, "distance_to_the_next_valence_band_of_its_spin_eV": 0.0}, "ground_state": {"method": "r²SCAN", "program": "dft", "energy_above_hull_meV_per_atom": 34, "magnetic_order": "antiferromagnetic"}, "notes_on_the_results": {"notes": ["Electrons: 9.68 mₑ along b, 10.9 at 2° from a and 130 at 2° from the normal to the ab plane, with a harmonic mean of 14.8. Their density-of-states mass, with all bands and valleys, is 21.7 mₑ. At the edge's own wavevector, the next band of its spin lies 0.14 eV higher. Among the states within 0.1 eV of the edge, that vertical distance falls to zero.", "The gap of these bands, 1.51 eV, is well under HSE06's, 2.94, but HSE06 can overstate the gaps of such compounds, so either may be the nearer.", "The magnetic cell is twice as large as the crystal's primitive cell. That folds the bands, so the next band can be the same one, brought from another wavevector.", "The remaining notes are on the crystal's structure and ground state.", "Without a U, the gap in r²SCAN of a compound with moments on an open d shell can be several times too narrow."], "on_the_method": {"known_error": "We have no test on magnets or on bands as narrow as its electrons' and holes', whose masses depend strongly on the functional, and whose real carriers often hop as small polarons."}}, "run_times": {"this_property": ["r²SCAN single point with band energies, 6 runs (24 atoms, 225 k-points, spin-polarised): from 14 s (bands at 2 k-points) to 2.0 min (bands at 320 k-points) on 16 vCPUs, summing to 7.0 min.", "BoltzTraP2, band interpolation and Boltzmann transport (24 atoms, 12 bands, 428 irreducible k-points): 11 s on 4 vCPUs (AMD EPYC).", "Together these used 1.9 vCPU-hours."]}}